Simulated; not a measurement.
{"material": "amorphous SiO₂/largely crystalline HfO₂ with an oxide layer of Ce, at 10.9×10¹⁴ cations/cm²", "family": "thinner and thicker dipole layers between amorphous silica and largely crystalline hafnia", "design": {"dopant": "Ce", "codopant": null, "share": 50, "cations": 12}, "added_cations_1e14_per_cm2": {"Ce": 10.88}, "method": "Learned potentials made this structure. NEP89 quenched the two films, and PET-MAD relaxed them, and then, with every mass set to 25 u, melted the middle of the stack at 5000 K, held it at 3200 K for 4.5 ps, cooled it to 1400 K in 9 ps and then to 100 K, and relaxed it. r²SCAN at 500 eV (PAW, Γ point, dipole correction) then relaxed it for up to 12 steps, towards 0.12 eV/Å. Atoms tagged 0 stayed where the potentials put them, and those tagged 2 moved as one body. The undoped stacks' and crystalline oxides' values were calculated beforehand in the DFT code, with the same PAW files. A threshold shift is the vacuum step of a blank, which is the same stack with a layer of HfO₂, less this stack's. The blank's layer has as many cations as this one. What HSE06 adds to the blank is taken from a blank with eight. No cell was tested for whether bonds still join the silica to the hafnia.", "check_against_measurements": "At this dose the method failed its check. With La, Al and Y, mean shifts from the blank were 0.37 V off, where predicting no shift gives 0.29, though the three came out in the measured order. From the stack with no layer, which wasn't the check's zero, they were 0.20 V off. The measured values were interpolated or scaled from other doses, and the other elements and quantities are unchecked at this one. No measured shift was compared for Ce.", "limits": "There is no silicon channel, gate metal or fixed charge, and the layer was put at the interface by hand. The potentials have no explicit long-range electrostatics. PET-MAD's energies favour large dipoles more than r²SCAN's do, so it probably exaggerates differences between layers. The slab's free faces can set its gap. The melt's height is fixed by an assumed volume for each oxide, which the added thickness mostly repeats.", "note": "This is one small glass. Its step scatters from glass to glass by 0.6 to 1.2 V, depending on the layer, so only the mean of many is a prediction. A state's shares are as the DFT code divides it among the atoms, and another division would give other shares.", "zero_of_the_shifts": "The blank only adds HfO₂ to HfO₂, which should shift nothing, yet its vacuum step lies 0.41 ± 0.05 V from that of the stack with no layer, for an unknown cause. So the zero of these shifts is unsure by about that much, and those from the blank were mostly more negative than the measured ones.", "threshold_shift_of_all_cells_V": {"mean": -0.742, "standard_error": 0.063, "cells": 125, "mean_from_the_stack_with_no_layer": -0.341}, "r2SCAN": {"vacuum_step_hafnia_less_silica_eV": -0.931, "slab_gap_eV": 1.425, "highest_filled_state_shares": {"Si": 0.0, "O": 0.95, "Hf": 0.05, "Ce": 0.0}, "lowest_empty_state_shares": {"Si": 0.0, "O": 0.04, "Hf": 0.0, "Ce": 0.96}, "threshold_shift_V": 0.226, "largest_force_left_eV_per_angstrom": 0.071, "dopants": {"Ce": {"effective_coordination_number": 4.98, "oxygen_bond_angstrom": 2.238, "share_of_its_oxygens_on_Si": 0.17, "share_of_its_oxygens_on_Hf": 0.72}}, "Si_O_Si_bridges": 43, "oxygens_on_one_Si": 10, "O_O_bonds": 0}, "structure_from_the_learned_potentials": {"cell_angstrom": [10.5, 10.5, 31.0], "elements": "Si Si O O Si O Si O O O O O Si O O O Si O O O O Si O O Si O O O O O Si O O O O O O Si O O Si O O O Si O O O O O O Si O Si O O O Si O Si Si O Si Si Si Si Si O Si O Si O O O O Hf O Hf O O Hf O O Hf Hf Hf O Hf Hf O Hf O O O O O O O O Hf Hf O O O Hf Hf O Hf O O O O O Hf O O Hf Hf O O O Hf O O O O O Hf O O O Hf Hf O O O O Hf Hf Hf O O O O O Ce Ce O Ce O O O Ce O O Ce O O Ce Ce O O Ce O O O O O O O Ce Ce O O O Ce O O Ce O", "tags": "111011001010100101001111001110011000111011100111001000000111101000000110222122221111121121111222212122212212221121122211112111211122212211212121111111111111111111111111111111111111", "positions_angstrom": [[2.744, 8.673, 14.432], [9.832, 4.354, 11.602], [9.372, 9.786, 9.62], [8.092, 8.083, 7.795], [0.203, 2.803, 9.135], [2.991, 7.108, 14.09], [3.524, 4.917, 7.82], [3.116, 3.634, 6.876], [1.438, 8.928, 9.405], [4.098, 6.416, 5.329], [3.904, 5.632, 11.833], [0.769, 2.7, 5.9], [0.034, 8.796, 10.238], [2.774, 8.664, 6.299], [2.64, 6.227, 7.462], [7.907, 1.548, 9.441], [5.498, 5.743, 5.961], [0.161, 4.031, 10.208], [1.29, 6.825, 5.373], [4.812, 10.078, 5.893], [3.912, 8.996, 10.603], [4.365, 4.618, 10.704], [9.733, 7.396, 10.047], [2.345, 0.498, 10.774], [6.309, 0.128, 6.087], [5.06, 5.32, 7.467], [5.618, 8.562, 12.562], [6.262, 6.026, 13.342], [3.419, 4.582, 9.386], [6.863, 2.955, 7.53], [2.055, 2.389, 6.856], [5.351, 1.804, 9.581], [8.016, 7.786, 13.446], [10.346, 6.828, 7.714], [1.585, 2.335, 8.414], [8.13, 5.674, 8.808], [5.397, 10.075, 17.285], [8.07, 2.037, 12.563], [4.284, 3.155, 11.481], [6.619, 6.899, 5.905], [8.989, 0.705, 10.225], [10.352, 1.568, 10.133], [6.79, 2.53, 11.691], [3.594, 10.123, 8.328], [2.75, 7.057, 6.068], [8.346, 4.86, 11.25], [5.905, 4.802, 10.155], [1.111, 8.665, 14.35], [6.418, 1.572, 5.328], [9.166, 7.465, 5.473], [2.646, 6.886, 17.388], [3.431, 10.082, 6.721], [10.021, 4.987, 5.962], [7.791, 7.989, 6.188], [2.642, 0.963, 6.358], [6.151, 4.342, 5.354], [6.517, 0.387, 7.672], [6.74, 7.376, 12.535], [0.29, 9.14, 11.78], [2.777, 9.834, 9.738], [5.353, 1.98, 11.201], [9.66, 3.036, 7.883], [7.313, 5.581, 10.26], [9.029, 7.041, 8.634], [10.364, 6.546, 6.103], [6.956, 3.012, 5.897], [6.589, 1.735, 8.557], [8.534, 3.008, 5.5], [9.867, 3.431, 6.308], [0.144, 5.422, 12.48], [4.466, 9.53, 12.008], [7.341, 9.453, 5.634], [5.96, 7.431, 25.666], [8.352, 9.18, 23.659], [3.152, 0.43, 25.614], [0.938, 6.4, 14.011], [5.631, 2.181, 23.855], [9.769, 0.427, 24.144], [5.959, 0.431, 25.666], [3.102, 9.182, 23.657], [8.83, 6.012, 20.973], [6.035, 9.596, 20.05], [1.177, 4.036, 22.264], [3.312, 10.08, 17.651], [10.214, 0.393, 18.374], [7.103, 9.18, 25.244], [4.488, 4.136, 22.05], [7.822, 2.829, 19.974], [4.518, 7.431, 24.14], [2.748, 3.104, 20.562], [0.393, 9.151, 21.578], [4.202, 3.156, 14.604], [7.068, 4.976, 20.7], [5.631, 5.68, 23.854], [3.102, 2.182, 23.657], [0.71, 0.427, 25.67], [3.102, 5.684, 23.657], [6.834, 9.937, 14.948], [8.4, 3.932, 25.618], [5.79, 6.499, 20.519], [1.855, 5.678, 25.244], [5.959, 3.932, 25.668], [0.38, 9.179, 23.856], [5.833, 7.006, 18.548], [7.104, 5.68, 25.245], [1.855, 2.178, 25.244], [1.928, 7.827, 21.16], [7.104, 2.18, 25.245], [0.71, 3.929, 25.672], [3.15, 3.93, 25.613], [3.909, 1.086, 19.044], [4.618, 7.508, 21.903], [8.352, 2.182, 23.66], [4.293, 5.871, 17.696], [3.474, 9.283, 15.712], [3.152, 7.431, 25.616], [9.767, 7.428, 24.145], [4.518, 3.932, 24.14], [5.899, 2.989, 19.29], [8.65, 3.353, 18.191], [4.046, 5.654, 19.796], [3.567, 9.154, 21.207], [0.38, 5.679, 23.858], [8.52, 4.17, 15.355], [9.602, 6.085, 19.157], [1.966, 4.817, 14.623], [0.379, 2.179, 23.86], [2.722, 5.002, 21.379], [4.631, 0.222, 22.031], [8.389, 0.834, 19.562], [0.711, 7.428, 25.669], [1.856, 9.177, 25.244], [9.767, 3.928, 24.145], [9.797, 0.352, 22.038], [8.401, 7.431, 25.619], [8.401, 0.429, 25.617], [0.408, 2.11, 19.362], [4.813, 2.342, 17.732], [4.519, 0.432, 24.142], [10.452, 4.166, 18.804], [5.63, 9.181, 23.854], [10.234, 9.177, 19.721], [8.352, 5.683, 23.66], [6.339, 2.014, 16.473], [1.426, 5.37, 19.801], [4.661, 2.181, 21.053], [1.356, 7.422, 18.922], [1.654, 1.847, 13.892], [0.979, 0.522, 12.632], [7.77, 7.772, 16.453], [3.462, 1.344, 16.484], [5.067, 0.58, 12.009], [8.58, 2.156, 16.019], [9.888, 7.414, 22.052], [9.908, 6.74, 15.155], [5.398, 0.661, 14.94], [9.748, 0.333, 14.297], [9.432, 2.976, 12.449], [7.642, 5.994, 15.269], [4.241, 5.047, 13.961], [1.311, 9.783, 17.748], [7.47, 1.872, 14.028], [1.964, 2.996, 15.844], [3.729, 3.952, 17.427], [3.295, 9.646, 13.176], [6.841, 1.738, 21.425], [0.875, 4.292, 17.114], [7.007, 7.032, 10.955], [9.397, 3.866, 20.837], [0.051, 1.713, 16.73], [9.162, 9.057, 14.99], [0.984, 2.135, 21.477], [5.381, 5.719, 15.972], [8.593, 0.652, 11.804], [1.941, 10.494, 21.379], [6.963, 9.01, 18.05], [3.391, 8.811, 19.256], [8.77, 10.259, 17.075], [7.416, 10.159, 21.398], [7.526, 7.57, 20.776]]}, "structure_after_r2SCAN": {"cell_angstrom": [10.5, 10.5, 31.0], "elements": "Si Si O O Si O Si O O O O O Si O O O Si O O O O Si O O Si O O O O O Si O O O O O O Si O O Si O O O Si O O O O O O Si O Si O O O Si O Si Si O Si Si Si Si Si O Si O Si O O O O Hf O Hf O O Hf O O Hf Hf Hf O Hf Hf O Hf O O O O O O O O Hf Hf O O O Hf Hf O Hf O O O O O Hf O O Hf Hf O O O Hf O O O O O Hf O O O Hf Hf O O O O Hf Hf Hf O O O O O Ce Ce O Ce O O O Ce O O Ce O O Ce Ce O O Ce O O O O O O O Ce Ce O O O Ce O O Ce O", "tags": "111011001010100101001111001110011000111011100111001000000111101000000110222122221111121121111222212122212212221121122211112111211122212211212121111111111111111111111111111111111111", "positions_angstrom": [[2.98, 8.649, 14.397], [9.917, 4.403, 11.544], [9.481, 9.792, 9.634], [8.092, 8.083, 7.795], [0.211, 2.815, 9.118], [3.263, 7.081, 14.087], [3.524, 4.917, 7.82], [3.116, 3.634, 6.876], [1.526, 8.852, 9.492], [4.098, 6.416, 5.329], [3.966, 5.658, 11.834], [0.769, 2.7, 5.9], [0.092, 8.764, 10.287], [2.774, 8.664, 6.299], [2.64, 6.227, 7.462], [7.921, 1.499, 9.425], [5.498, 5.743, 5.961], [0.202, 4.077, 10.139], [1.29, 6.825, 5.373], [4.812, 10.078, 5.893], [4.069, 9.013, 10.565], [4.404, 4.637, 10.7], [9.753, 7.392, 10.047], [2.435, 0.485, 10.748], [6.309, 0.128, 6.087], [5.06, 5.32, 7.467], [5.79, 8.633, 12.584], [6.456, 6.049, 13.254], [3.447, 4.58, 9.392], [6.863, 2.955, 7.53], [2.055, 2.389, 6.856], [5.374, 1.836, 9.599], [8.236, 7.786, 13.31], [10.346, 6.828, 7.714], [1.585, 2.335, 8.414], [8.13, 5.674, 8.808], [5.859, 9.694, 17.105], [8.177, 2.078, 12.523], [4.351, 3.183, 11.511], [6.619, 6.899, 5.905], [9.036, 0.702, 10.213], [10.378, 1.599, 10.138], [6.87, 2.582, 11.692], [3.594, 10.123, 8.328], [2.75, 7.057, 6.068], [8.424, 4.948, 11.271], [5.954, 4.802, 10.177], [1.349, 8.607, 14.384], [6.418, 1.572, 5.328], [9.166, 7.465, 5.473], [3.211, 6.838, 17.316], [3.431, 10.082, 6.721], [10.021, 4.987, 5.962], [7.791, 7.989, 6.188], [2.642, 0.963, 6.358], [6.151, 4.342, 5.354], [6.517, 0.387, 7.672], [6.898, 7.422, 12.478], [0.341, 9.123, 11.835], [2.855, 9.789, 9.748], [5.43, 2.02, 11.216], [9.66, 3.036, 7.883], [7.348, 5.602, 10.262], [9.029, 7.041, 8.634], [10.364, 6.546, 6.103], [6.956, 3.012, 5.897], [6.589, 1.735, 8.557], [8.534, 3.008, 5.5], [9.867, 3.431, 6.308], [0.324, 5.404, 12.407], [4.604, 9.545, 11.976], [7.341, 9.453, 5.634], [6.626, 7.342, 25.57], [9.018, 9.091, 23.563], [3.819, 0.341, 25.518], [1.256, 6.299, 13.909], [6.297, 2.092, 23.76], [10.435, 0.338, 24.049], [6.626, 0.342, 25.571], [3.769, 9.093, 23.561], [9.447, 5.908, 20.951], [6.67, 9.49, 19.955], [1.776, 3.934, 22.183], [3.871, 9.965, 17.606], [10.767, 0.284, 18.287], [7.77, 9.091, 25.148], [5.148, 4.101, 21.932], [8.399, 2.779, 19.928], [5.184, 7.342, 24.044], [3.377, 3.013, 20.489], [1.057, 9.067, 21.522], [4.604, 3.07, 14.563], [7.716, 4.784, 20.658], [6.297, 5.591, 23.758], [3.768, 2.093, 23.562], [1.377, 0.338, 25.574], [3.768, 5.595, 23.562], [7.381, 9.998, 14.867], [9.067, 3.843, 25.523], [6.384, 6.265, 20.499], [2.522, 5.589, 25.149], [6.626, 3.843, 25.572], [1.047, 9.09, 23.761], [6.479, 6.787, 18.517], [7.771, 5.591, 25.149], [2.522, 2.09, 25.149], [2.564, 7.72, 21.081], [7.771, 2.091, 25.149], [1.376, 3.84, 25.577], [3.817, 3.842, 25.517], [4.535, 0.947, 18.992], [5.268, 7.41, 21.815], [9.018, 2.093, 23.564], [4.833, 5.806, 17.649], [3.806, 9.303, 15.59], [3.818, 7.342, 25.52], [10.434, 7.339, 24.049], [5.185, 3.843, 24.045], [6.454, 2.926, 19.256], [9.209, 3.219, 18.131], [4.585, 5.604, 19.726], [4.227, 9.044, 21.117], [1.046, 5.59, 23.762], [8.892, 4.032, 15.348], [10.182, 6.004, 19.108], [2.275, 4.709, 14.486], [1.046, 2.09, 23.764], [3.317, 4.903, 21.305], [5.289, 0.108, 21.94], [9.032, 0.732, 19.516], [1.378, 7.34, 25.574], [2.523, 9.088, 25.148], [10.434, 3.839, 24.05], [10.447, 0.261, 21.939], [9.067, 7.342, 25.523], [9.067, 0.34, 25.521], [1.044, 2.018, 19.224], [5.298, 2.324, 17.739], [5.186, 0.343, 24.046], [11.007, 4.08, 18.727], [6.296, 9.092, 23.758], [10.824, 9.066, 19.686], [9.018, 5.594, 23.564], [6.788, 1.809, 16.525], [1.992, 5.252, 19.724], [5.284, 2.078, 21.034], [1.917, 7.336, 18.892], [2.023, 1.765, 13.897], [1.138, 0.564, 12.578], [8.143, 7.68, 16.26], [4.019, 1.261, 16.476], [5.183, 0.602, 12.006], [9.02, 2.02, 15.938], [10.521, 7.335, 21.948], [10.175, 6.619, 14.975], [5.791, 0.625, 14.909], [10.031, 0.432, 14.233], [9.532, 3.016, 12.382], [7.987, 5.875, 15.08], [4.516, 5.014, 13.918], [1.876, 9.658, 17.746], [7.654, 1.943, 14.017], [2.413, 2.847, 15.774], [4.216, 3.922, 17.372], [3.394, 9.595, 13.081], [7.466, 1.616, 21.336], [1.365, 4.207, 17.004], [7.043, 7.088, 10.884], [10.039, 3.757, 20.742], [0.545, 1.572, 16.631], [9.467, 9.011, 14.815], [1.59, 2.036, 21.354], [5.844, 5.641, 15.874], [8.64, 0.667, 11.794], [2.596, 10.406, 21.281], [7.487, 8.801, 17.959], [4.001, 8.673, 19.176], [9.318, 10.06, 17.016], [8.099, 10.053, 21.292], [8.082, 7.391, 20.751]]}, "run_times": ["melt and quench of 2 cells with the learned potential PET-MAD, 64 runs (180 atoms): 2,544 to 5,465 s each on 4 vCPUs (AMD EPYC, Intel Xeon).", "r²SCAN relaxation, 127 runs (180 atoms): 558 to 12,392 s each on 16 vCPUs (AMD EPYC, Intel Xeon).", "HSE06 single point, 4 runs (180 atoms): 775 to 987 s each on 16 vCPUs (AMD EPYC, Intel Xeon)."]}